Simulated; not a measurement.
{"formula": "CuNiGaF6", "space_group": "P-31c", "property": "band gap and magnetic moments under pressure", "method": {"name": "r²SCAN+U (U = 2.4 eV on Ni), from cells of slightly less and more volume with the shape and atoms relaxed, at 0 K", "program": "dft", "known_error": "In our tests of r²SCAN on nine mostly stiff crystals without moments, the gap's dE/d ln V was on average 1.0 eV from the measured one and its dE/dP 7 meV per GPa, though a soft crystal's error per GPa can be many times that, and those tests say nothing of a magnet's slopes."}, "notes": ["The remaining notes are on the crystal's structure and ground state.", "In our tests on five chlorides and bromides, the gap in r²SCAN with a U was up to 1.5 eV too narrow. We have tested no fluoride, whose gap may be several eV too narrow.", "r²SCAN+U can choose the wrong magnetic order, or give one to a crystal that really has none."], "caution": "The crystal's structure or ground state is in some doubt; see the notes after the results.", "structure": {"cell": {"a": 5.154, "c": 9.231}, "sites": [["Cu", "2b", 0, 0, 0], ["Ni", "2c", "1/3", "2/3", 0.25], ["Ga", "2d", "2/3", "1/3", 0.25], ["F", "12i", 0.0162, 0.366, 0.6372]], "relaxed_in": "r²SCAN+U (U = 2.4 eV on Ni)", "starting_structure": "a calculated one from the Alexandria database"}, "values": {"gap_slope_with_pressure_meV_per_GPa": -17.5, "gap_slope_with_log_volume_eV": 1.1, "least_direct_gap_slope_with_log_volume_eV": 1.06, "log_moment_slope_with_log_volume": 0.07, "hydrostatic_bulk_modulus_GPa": 62.7}, "ground_state": {"method": "r²SCAN+U", "program": "dft", "energy_above_hull_meV_per_atom": 117, "band_gap_eV": 0.39, "magnetic_order": "antiferromagnetic", "kind_of_order_is_decided_in_this_method": false}, "notes_on_the_results": {"notes": ["With 1% less and more volume (steps of 0.01 in ln V), and the shape and atoms relaxed, in the same magnetic order, the pressure changes by +0.64 and −0.61 GPa, which is a bulk modulus of 62.7 GPa. Each 1% of volume changes a by 0.11% and c by 0.78%.", "The r²SCAN+U gap changes by −10 meV when squeezed and by +12 meV when stretched, so dE/d ln V is 1.10 eV and dE/dP is −17.5 meV per GPa.", "The least direct gap changes by −10 meV when squeezed and by +11 meV when stretched, so its dE/d ln V is 1.06 eV and its dE/dP is −16.9 meV per GPa.", "The integral of the spin density's size, which is 0.23 μB per atom, changes by −0.07% when squeezed and by +0.07% when stretched, so d ln m/d ln V is 0.07.", "The remaining notes are on the crystal's structure and ground state.", "The magnetic order is undecided, since the lowest states are too close to rank with confidence.", "The gap depends on the order: in r²SCAN+U and on the same k-points, another state, with a net moment of 2.0 μB per formula unit, has a gap that is 0.06 eV narrower."]}, "run_times": {"this_property": ["r²SCAN+U relaxation in a fixed cell, 5 runs (18 atoms, 196 k-points, spin-polarised): from 21 s (1 step) to 36 s (4 steps) on 16 vCPUs (AMD EPYC), summing to 2.4 min.", "r²SCAN+U single point with band energies, 3 runs (18 atoms, 196 k-points, bands at 25 k-points, spin-polarised): 16 to 19 s each on 16 vCPUs (AMD EPYC), summing to 53 s.", "Together these used 53 vCPU-minutes."]}}